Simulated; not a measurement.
{"material": "amorphous SiO₂/largely crystalline HfO₂ with an oxide layer of 75% Te and 25% Zr", "family": "dipole layers between amorphous silica and largely crystalline hafnia", "design": {"dopant": "Te", "codopant": "Zr", "share": 25}, "added_cations_1e14_per_cm2": {"Te": 5.44, "Zr": 1.81}, "method": "Learned potentials made this structure. NEP89 quenched the two films, and PET-MAD relaxed them, and then, with every mass set to 25 u, melted the middle of the stack at 5000 K, held it at 3200 K for 4.5 ps, cooled it to 1400 K in 9 ps and then to 100 K, and relaxed it. r²SCAN at 500 eV (PAW, Γ point, dipole correction) then relaxed it for up to 12 steps, towards 0.12 eV/Å. Atoms tagged 0 stayed where the potentials put them, and those tagged 2 moved as one body. The undoped stacks' and crystalline oxides' values were calculated beforehand in the DFT code, with the same PAW files. A threshold shift is the vacuum step of a blank, which is the same stack with a layer of HfO₂, less this stack's.", "check_against_measurements": "This method missed its check: for six elements, differences between mean shifts were 0.32 V off, where 0.25 was allowed and predicting no change gives 0.44. That supports a large change's direction, and not its size. The other quantities are unchecked. No measured shift was compared for Te. No measured shift was compared for Zr.", "limits": "There is no silicon channel, gate metal or fixed charge, and the layer was put at the interface by hand. The potentials have no explicit long-range electrostatics. PET-MAD's energies favour large dipoles more than r²SCAN's do, so it probably exaggerates differences between layers. The slab's free faces can set its gap. The melt's height is fixed by an assumed volume for each oxide, which the added thickness mostly repeats.", "note": "This is one small glass. Its step scatters from glass to glass by 0.6 to 1.2 V, depending on the layer, so only the mean of many is a prediction. A state's shares are as the DFT code divides it among the atoms, and another division would give other shares.", "zero_of_the_shifts": "The blank only adds HfO₂ to HfO₂, which should shift nothing, yet its vacuum step lies 0.26 ± 0.05 V from that of the stack with no layer, for an unknown cause. So the zero of these shifts is unsure by about that much, and those from the blank were mostly more negative than the measured ones.", "threshold_shift_of_all_cells_V": {"mean": -0.697, "standard_error": 0.067, "cells": 126, "mean_from_the_stack_with_no_layer": -0.439}, "r2SCAN": {"vacuum_step_hafnia_less_silica_eV": -0.155, "slab_gap_eV": 2.929, "highest_filled_state_shares": {"O": 0.96, "Si": 0.0, "Hf": 0.04, "Te": 0.0, "Zr": 0.0}, "lowest_empty_state_shares": {"O": 0.41, "Si": 0.0, "Hf": 0.06, "Te": 0.51, "Zr": 0.01}, "threshold_shift_V": -1.54, "largest_force_left_eV_per_angstrom": 0.053, "dopants": {"Te": {"effective_coordination_number": 3.23, "oxygen_bond_angstrom": 1.93, "share_of_its_oxygens_on_Si": 0.3, "share_of_its_oxygens_on_Hf": 0.6}, "Zr": {"effective_coordination_number": 5.4, "oxygen_bond_angstrom": 2.09, "share_of_its_oxygens_on_Si": 0.17, "share_of_its_oxygens_on_Hf": 0.75}}, "Si_O_Si_bridges": 43, "oxygens_on_one_Si": 10, "O_O_bonds": 0}, "structure_from_the_learned_potentials": {"cell_angstrom": [10.5, 10.5, 30.0], "elements": "O O O O O Si Si O O O O O O O Si O O Si O O O Si Si Si Si O O Si O O O Si O Si O O O O O O O Si O O O Si O Si O O Si Si O O Si O Si O O Si Si O O O Si O Si O O Si O Si O O O O Hf Hf O Hf Hf O O O O O O O O Hf O O Hf Hf O Hf O Hf Hf O O O Hf O Hf Hf O Hf O Hf O O O O Hf O Hf Hf O Hf O Hf O Hf O O O O O O O O O O O O O O O Hf Hf Hf O O O O O Te O O O O O O O O Te Te Te O O O Zr Te O O Zr Te", "tags": "000100001100000111100001011101001111100100100110101111101101001110011110211212212211111222212122211111211222112122121222111211122212112221212112111111111111111111111111", "positions_angstrom": [[8.595, 2.858, 5.335], [7.49, 2.323, 7.645], [4.572, 2.184, 7.929], [4.34, 6.891, 12.253], [8.938, 7.068, 8.586], [7.246, 3.088, 6.236], [4.482, 1.883, 6.34], [7.182, 4.684, 6.518], [7.755, 3.002, 11.684], [4.048, 0.233, 9.938], [0.291, 10.341, 7.999], [3.583, 8.041, 5.883], [9.866, 8.601, 6.293], [5.073, 6.066, 6.447], [10.054, 2.414, 5.937], [9.84, 4.575, 11.706], [1.746, 4.896, 12.262], [4.367, 1.805, 9.527], [3.147, 2.698, 10.13], [5.875, 2.416, 5.656], [7.478, 7.368, 6.485], [3.532, 6.531, 6.487], [8.811, 2.454, 8.567], [4.838, 7.836, 13.505], [6.568, 6.095, 7.022], [8.765, 3.794, 9.426], [2.642, 8.312, 10.585], [4.607, 2.407, 13.963], [2.935, 6.519, 8.008], [3.444, 5.602, 10.153], [10.207, 0.818, 5.599], [3.209, 9.513, 6.471], [9.102, 5.952, 14.642], [10.128, 8.697, 11.785], [0.632, 9.586, 12.71], [4.198, 1.104, 14.796], [9.027, 1.158, 9.507], [2.65, 5.409, 5.673], [6.499, 6.269, 8.643], [5.744, 2.133, 10.322], [4.184, 0.282, 6.095], [2.167, 3.931, 6.214], [0.946, 5.474, 9.773], [8.343, 9.506, 8.112], [10.048, 2.59, 7.547], [7.643, 6.841, 9.641], [3.536, 2.926, 12.808], [9.527, 10.202, 9.009], [7.762, 5.706, 10.801], [0.786, 3.398, 5.511], [3.82, 7.088, 10.734], [0.691, 0.263, 13.851], [10.008, 9.354, 10.306], [4.812, 8.055, 9.806], [0.561, 5.612, 11.364], [2.064, 4.099, 7.849], [3.645, 9.2, 9.582], [1.242, 1.642, 13.252], [1.741, 9.798, 5.875], [8.456, 4.247, 10.934], [8.673, 8.107, 7.317], [3.147, 9.31, 8.073], [0.154, 7.145, 11.739], [5.968, 8.831, 12.785], [7.217, 9.143, 11.788], [3.262, 2.797, 5.81], [2.335, 5.307, 8.919], [7.311, 8.22, 10.446], [7.178, 0.26, 11.516], [6.633, 1.805, 11.638], [8.659, 8.814, 12.51], [0.245, 10.005, 6.409], [4.04, 2.653, 24.598], [5.24, 2.706, 21.073], [2.602, 2.819, 19.912], [1.598, 2.652, 24.659], [9.363, 0.668, 20.452], [2.748, 4.401, 24.233], [9.248, 7.901, 22.645], [4.051, 0.396, 16.663], [0.159, 6.151, 23.135], [9.288, 9.656, 24.595], [8.159, 6.49, 20.26], [5.593, 6.14, 20.864], [7.493, 6.481, 17.279], [0.025, 8.591, 16.162], [2.318, 7.122, 16.416], [9.288, 2.656, 24.597], [6.846, 2.653, 24.652], [2.747, 0.901, 24.232], [6.528, 0.904, 22.834], [4.731, 0.539, 18.613], [7.994, 4.403, 24.226], [6.405, 5.678, 18.955], [1.598, 9.65, 24.658], [0.161, 2.653, 23.129], [9.25, 0.91, 22.641], [9.536, 4.534, 20.377], [5.689, 1.014, 20.218], [5.622, 9.674, 21.027], [0.415, 4.351, 18.905], [2.584, 4.515, 17.319], [2.747, 7.9, 24.235], [6.299, 2.631, 17.184], [1.736, 2.871, 18.125], [5.409, 6.154, 23.125], [6.523, 4.404, 22.835], [7.994, 7.902, 24.227], [0.156, 9.646, 21.015], [4.56, 3.982, 16.883], [4.0, 0.904, 22.647], [9.823, 0.421, 14.684], [6.847, 6.154, 24.65], [4.04, 9.656, 24.604], [9.216, 7.027, 16.474], [3.999, 7.907, 22.648], [1.507, 6.097, 18.175], [7.997, 0.904, 24.224], [1.276, 0.902, 22.843], [0.163, 9.651, 23.128], [3.463, 2.256, 17.13], [9.931, 7.867, 20.226], [10.01, 2.631, 20.898], [5.41, 2.653, 23.126], [5.102, 5.91, 17.221], [0.551, 2.146, 16.62], [8.329, 9.196, 20.18], [1.274, 4.404, 22.847], [1.6, 6.151, 24.665], [4.043, 6.154, 24.601], [10.236, 0.653, 18.713], [6.848, 9.654, 24.653], [10.02, 6.998, 18.372], [0.15, 5.411, 16.491], [9.245, 4.409, 22.642], [3.996, 4.407, 22.645], [9.288, 6.152, 24.606], [5.081, 4.147, 18.943], [1.276, 7.898, 22.846], [5.873, 7.706, 16.686], [5.409, 9.654, 23.129], [6.751, 8.016, 20.64], [5.869, 9.908, 16.214], [6.525, 7.904, 22.836], [1.537, 8.1, 19.027], [1.705, 10.142, 15.073], [6.033, 7.798, 18.837], [8.054, 2.614, 17.764], [7.811, 8.44, 15.735], [2.758, 5.772, 19.683], [8.396, 0.389, 16.805], [5.52, 7.163, 14.778], [0.127, 6.13, 21.015], [7.556, 1.361, 19.677], [5.89, 1.953, 13.056], [4.842, 3.666, 14.931], [3.02, 9.275, 19.022], [7.529, 10.254, 15.252], [1.983, 2.892, 11.803], [2.171, 0.019, 17.775], [8.417, 3.678, 16.034], [3.981, 8.798, 17.412], [3.775, 4.284, 20.498], [9.936, 4.32, 15.105], [7.929, 4.188, 19.033], [3.509, 8.579, 14.121], [0.097, 0.217, 16.782], [1.726, 8.063, 14.932]]}, "structure_after_r2SCAN": {"cell_angstrom": [10.5, 10.5, 30.0], "elements": "O O O O O Si Si O O O O O O O Si O O Si O O O Si Si Si Si O O Si O O O Si O Si O O O O O O O Si O O O Si O Si O O Si Si O O Si O Si O O Si Si O O O Si O Si O O Si O Si O O O O Hf Hf O Hf Hf O O O O O O O O Hf O O Hf Hf O Hf O Hf Hf O O O Hf O Hf Hf O Hf O Hf O O O O Hf O Hf Hf O Hf O Hf O Hf O O O O O O O O O O O O O O O Hf Hf Hf O O O O O Te O O O O O O O O Te Te Te O O O Zr Te O O Zr Te", "tags": "000100001100000111100001011101001111100100100110101111101101001110011110211212212211111222212122211111211222112122121222111211122212112221212112111111111111111111111111", "positions_angstrom": [[8.595, 2.858, 5.335], [7.49, 2.323, 7.645], [4.572, 2.184, 7.929], [4.572, 6.804, 12.126], [8.938, 7.068, 8.586], [7.246, 3.088, 6.236], [4.482, 1.883, 6.34], [7.182, 4.684, 6.518], [7.846, 2.977, 11.657], [4.258, 0.133, 9.886], [0.291, 10.341, 7.999], [3.583, 8.041, 5.883], [9.866, 8.601, 6.293], [5.073, 6.066, 6.447], [10.054, 2.414, 5.937], [9.919, 4.528, 11.677], [1.802, 5.071, 12.313], [4.478, 1.718, 9.507], [3.228, 2.514, 10.181], [5.875, 2.416, 5.656], [7.478, 7.368, 6.485], [3.532, 6.531, 6.487], [8.811, 2.454, 8.567], [5.043, 7.756, 13.383], [6.568, 6.095, 7.022], [8.785, 3.808, 9.399], [2.769, 8.248, 10.582], [4.751, 2.412, 13.876], [2.935, 6.519, 8.008], [3.496, 5.519, 10.108], [10.207, 0.818, 5.599], [3.209, 9.513, 6.471], [9.476, 5.911, 14.405], [10.165, 8.674, 11.73], [0.784, 9.461, 12.576], [4.31, 1.108, 14.691], [9.034, 1.16, 9.498], [2.65, 5.409, 5.673], [6.499, 6.269, 8.643], [5.873, 2.132, 10.213], [4.184, 0.282, 6.095], [2.167, 3.931, 6.214], [0.974, 5.475, 9.777], [8.343, 9.506, 8.112], [10.048, 2.59, 7.547], [7.662, 6.817, 9.638], [3.648, 3.115, 12.843], [9.527, 10.202, 9.009], [7.81, 5.69, 10.797], [0.786, 3.398, 5.511], [3.932, 7.008, 10.662], [0.99, 0.173, 13.639], [10.024, 9.35, 10.27], [4.878, 7.956, 9.667], [0.602, 5.621, 11.378], [2.064, 4.099, 7.849], [3.74, 9.133, 9.544], [1.65, 1.416, 12.871], [1.741, 9.798, 5.875], [8.523, 4.241, 10.922], [8.673, 8.107, 7.317], [3.147, 9.31, 8.073], [0.083, 7.124, 11.635], [6.056, 8.869, 12.701], [7.304, 9.159, 11.731], [3.262, 2.797, 5.81], [2.335, 5.307, 8.919], [7.359, 8.203, 10.42], [7.294, 0.253, 11.398], [6.738, 1.781, 11.539], [8.728, 8.855, 12.487], [0.245, 10.005, 6.409], [4.561, 2.61, 24.313], [5.728, 2.651, 20.796], [2.948, 2.725, 19.747], [2.119, 2.609, 24.374], [9.905, 0.68, 20.182], [3.269, 4.358, 23.948], [9.769, 7.858, 22.359], [4.414, 0.346, 16.537], [0.68, 6.108, 22.849], [9.81, 9.613, 24.31], [8.643, 6.395, 20.045], [6.089, 6.105, 20.616], [7.834, 6.344, 17.018], [0.325, 8.544, 15.928], [2.6, 7.062, 16.225], [9.809, 2.612, 24.312], [7.368, 2.61, 24.366], [3.268, 0.858, 23.947], [7.048, 0.861, 22.548], [5.118, 0.402, 18.473], [8.515, 4.36, 23.941], [6.791, 5.598, 18.742], [2.119, 9.606, 24.372], [0.682, 2.61, 22.843], [9.771, 0.866, 22.356], [9.927, 4.522, 20.156], [6.186, 0.948, 19.981], [6.159, 9.614, 20.76], [0.766, 4.244, 18.658], [2.852, 4.365, 17.063], [3.268, 7.857, 23.949], [6.666, 2.497, 16.981], [1.975, 2.672, 18.003], [5.93, 6.11, 22.839], [7.044, 4.361, 22.55], [8.515, 7.859, 23.941], [0.682, 9.641, 20.696], [4.807, 3.922, 16.762], [4.521, 0.861, 22.362], [10.159, 0.483, 14.48], [7.368, 6.111, 24.365], [4.561, 9.613, 24.319], [9.552, 6.932, 16.272], [4.52, 7.864, 22.362], [1.884, 5.95, 17.944], [8.518, 0.861, 23.939], [1.797, 0.859, 22.558], [0.684, 9.608, 22.843], [3.822, 2.151, 17.116], [10.459, 7.82, 19.975], [10.464, 2.613, 20.67], [5.931, 2.61, 22.84], [5.415, 5.852, 17.071], [1.089, 2.035, 16.214], [8.871, 9.147, 19.865], [1.795, 4.361, 22.562], [2.121, 6.108, 24.38], [4.564, 6.11, 24.316], [10.903, 1.014, 18.481], [7.369, 9.611, 24.367], [10.406, 6.913, 18.122], [0.462, 5.294, 16.271], [9.766, 4.366, 22.357], [4.517, 4.364, 22.359], [9.81, 6.109, 24.321], [5.485, 4.056, 18.733], [1.796, 7.854, 22.56], [6.197, 7.608, 16.498], [5.93, 9.611, 22.844], [7.295, 7.971, 20.369], [6.236, 9.885, 16.044], [7.046, 7.861, 22.55], [1.935, 7.968, 18.841], [1.972, 10.036, 14.842], [6.525, 7.745, 18.6], [8.42, 2.583, 17.517], [8.127, 8.343, 15.527], [3.2, 5.649, 19.402], [8.855, 0.191, 16.694], [5.793, 7.066, 14.598], [0.625, 6.056, 20.728], [8.064, 1.286, 19.409], [5.931, 1.874, 12.903], [5.154, 3.625, 14.831], [3.416, 9.143, 18.827], [7.911, 10.173, 15.149], [2.152, 2.974, 11.778], [2.558, -0.175, 17.54], [8.773, 3.593, 15.748], [4.382, 8.655, 17.247], [4.161, 4.153, 20.273], [10.282, 4.27, 14.846], [8.322, 4.112, 18.777], [3.734, 8.488, 14.01], [0.508, 0.204, 16.526], [1.963, 7.954, 14.744]]}, "run_times": ["melt and quench of 2 cells with the learned potential PET-MAD, 64 runs (168 atoms): 2,189 to 7,628 s each on 4 vCPUs (AMD EPYC, Intel Xeon).", "r²SCAN relaxation, 128 runs (168 atoms): 124 to 956 s each on 16 vCPUs (AMD EPYC, Intel Xeon).", "HSE06 single point, 3 runs (168 atoms): 392 to 545 s each on 16 vCPUs (AMD EPYC)."]}